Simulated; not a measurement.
{"formula": "C17H17BrO5", "space_group": "P2_1", "property": "Bader charges", "method": {"name": "r²SCAN+rVV10, with Bader's analysis of the density", "program": "our DFT code", "known_error": "In our tests on over 100 crystals, our DFT code's and VASP's mean charges of an element differed by 0.01 e in the median, and by about 0.3 e at most, in perchlorates, where our DFT code's match a calculation with all the electrons."}, "notes": ["Sites are numbered by element in the order of the structure's list, and are given only where an element's atoms differ by 0.05 e or more.", "A Bader charge is not an oxidation state: in a salt it's usually smaller, and in an alloy it also counts how the atoms share the space.", "Our own script averages the atoms' charges, and gives any maximum of the density on a bond between two like atoms of a non-metal or metalloid to those atoms.", "The remaining notes are on the crystal's structure and ground state.", "In a crystal of molecules, the gap in r²SCAN+rVV10 was typically 35 to 45% narrower than by G₀W₀ in our tests."], "values": {"mean_charges_e": {"C": 0.26, "H": 0.09, "O": -1.18, "Br": -0.07}, "charges_of_unlike_sites_e": {"C1": 0.53, "C2": 0.99, "C3": 0.02, "C4": -0.02, "C5": -0.01, "C6": 0.03, "C7": 0.61, "C8": 0.38, "C9": 0.02, "C10": 1.65, "C11": 0.0, "C12": -0.03, "C13": -0.01, "C14": 0.02, "C15": -0.13, "C16": 0.01, "C17": 0.42, "H1": 0.64, "H2": 0.05, "H3": 0.05, "H4": 0.02, "H5": 0.03, "H6": 0.04, "H7": 0.05, "H8": 0.04, "H9": 0.03, "H10": 0.06, "H11": 0.05, "H12": 0.07, "H13": 0.05, "H14": 0.07, "H15": 0.08, "H16": 0.07, "H17": 0.06, "O1": -1.11, "O2": -1.18, "O3": -1.23, "O4": -1.13, "O5": -1.24}, "mean_basin_volumes_Å3": {"C": 8.7, "H": 6.3, "O": 16.0, "Br": 35.9}}, "structure": {"cell": {"a": 7.282, "b": 9.179, "c": 11.758, "beta": 107.71}, "sites": [["C", "2a", 0.0074, 0, 0.1751], ["C", "2a", 0.015, 0.2721, 0.7219], ["C", "2a", 0.0363, 0.4259, 0.7367], ["C", "2a", 0.0424, 0.6922, 0.1813], ["C", "2a", 0.0791, 0.8114, 0.6774], ["C", "2a", 0.0809, 0.9337, 0.0831], ["C", "2a", 0.1017, 0.5311, 0.659], ["C", "2a", 0.1362, 0.6697, 0.7409], ["C", "2a", 0.1668, 0.7835, 0.1244], ["C", "2a", 0.2969, 0.4848, 0.6465], ["C", "2a", 0.3901, 0.3257, 0.2015], ["C", "2a", 0.3983, 0.3275, 0.321], ["C", "2a", 0.4479, 0.0619, 0.6543], ["C", "2a", 0.4552, 0.0624, 0.7736], ["C", "2a", 0.4642, 0.4438, 0.1559], ["C", "2a", 0.4788, 0.4453, 0.3941], ["C", "2a", 0.4923, 0.4446, 0.5232], ["H", "2a", 0.0081, 0.0993, 0.5091], ["H", "2a", 0.0402, 0.4264, 0.9999], ["H", "2a", 0.0669, 0.3085, 0.3835], ["H", "2a", 0.0934, 0.1607, 0.8859], ["H", "2a", 0.0917, 0.9002, 0.741], ["H", "2a", 0.1159, 0.5915, 0.2192], ["H", "2a", 0.175, 0.8358, 0.6244], ["H", "2a", 0.1881, 1.0047, 0.0637], ["H", "2a", 0.1902, 0.7252, 0.0491], ["H", "2a", 0.286, 0.6702, 0.7976], ["H", "2a", 0.3076, 0.8, 0.1901], ["H", "2a", 0.3292, 0.2333, 0.1455], ["H", "2a", 0.3414, 0.2355, 0.3574], ["H", "2a", 0.3758, 0.1508, 0.5975], ["H", "2a", 0.3969, 0.1533, 0.8102], ["H", "2a", 0.3986, 0.0206, 0.426], ["H", "2a", 0.4718, 0.8369, 0.4369], ["O", "2a", 0.0251, 0.6425, 0.8256], ["O", "2a", 0.047, 0.0452, 0.4486], ["O", "2a", 0.0509, 0.2072, 0.6391], ["O", "2a", 0.3047, 0.4867, 0.5348], ["O", "2a", 0.4335, 0.4543, 0.7322], ["Br", "2a", 0.4596, 0.4407, 0.9935]], "relaxed_in": "r²SCAN+rVV10", "starting_structure": "a measured one from the Crystallography Open Database"}, "ground_state": {"method": "r²SCAN+rVV10", "program": "our DFT code", "energy_above_hull_meV_per_atom": 213, "magnetic_order": "none"}, "run_times": {"this_property": ["Our DFT code, r²SCAN+rVV10 single point with Bader charges (80 atoms, 48 k-points): 62 s on 16 vCPUs (Intel Xeon)."]}}